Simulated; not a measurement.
{"material": "amorphous Si₅₃Zn₃₈B₉ oxide", "nominal_atomic_percent": {"B": 3.5, "O": 61.17, "Si": 20.58, "Zn": 14.76}, "how_its_cells_were_made": "The learned potential PET-MAD-S 1.6 cooled 6 melts of about 102 atoms (starting temperature 3700 to 4400 K) at 100 to 120 K/ps, with its pressure corrected to DFT's, to 45% of their starting temperature, and then to 300 K in a few ps. VASP, in r²SCAN+rVV10 without spin, then relaxed each glass's atoms and volume at 0 K. Springs kept the hot anions from pairing. So fast a quench leaves more disorder than a real glass has, and the composition may really crystallise or unmix.", "caution": "Some of these results are doubtful; see the notes after them.", "cell": "Number 2 of 6. One cell's values scatter about the glass's.", "atoms_in_the_cell": {"B": 4, "O": 63, "Si": 21, "Zn": 15}, "structure": {"method": "A learned potential's quench, last relaxed in r²SCAN+rVV10 by our DFT code.", "cubic_cell_side_angstrom": 11.354, "positions_angstrom": {"B": [[1.77, 10.7, 9.91], [0.34, 2.27, 3.15], [1.01, 9.33, 4.75], [9.85, 1.47, 11.35]], "O": [[2.56, 3.26, 9.69], [9.54, 1.86, 7.06], [1.43, 2.75, 2.73], [8.56, 8.72, 5.65], [3.1, 5.32, 0.63], [1.81, 10.22, 5.38], [0.47, 10.63, 10.28], [2.22, 7.39, 6.55], [3.04, 2.8, 5.17], [3.37, 1.84, 7.63], [10.72, 1.7, 3.73], [1.75, 5.71, 9.04], [5.11, 6.89, 8.17], [3.0, 8.05, 9.26], [5.1, 3.38, 9.01], [6.72, 7.03, 6.1], [11.29, 3.69, 8.99], [9.28, 4.77, 11.0], [4.82, 10.84, 6.54], [5.97, 1.64, 2.37], [1.47, 8.4, 3.85], [10.09, 4.44, 2.18], [6.86, 4.0, 3.18], [0.07, 6.22, 4.57], [9.86, 4.06, 5.02], [10.53, 2.6, 0.29], [3.11, 1.61, 0.97], [4.24, 3.51, 2.97], [10.26, 6.07, 6.86], [1.15, 6.39, 2.18], [7.59, 9.19, 1.21], [10.56, 10.93, 7.89], [8.95, 9.83, 3.32], [2.09, 10.81, 8.58], [4.01, 0.17, 3.47], [7.96, 11.06, 7.86], [8.78, 6.29, 4.59], [7.08, 8.01, 3.6], [5.11, 7.42, 10.74], [1.0, 1.61, 6.37], [9.95, 1.06, 9.97], [9.33, 11.22, 5.53], [0.33, 7.88, 8.85], [5.23, 9.44, 8.94], [4.42, 5.8, 5.93], [9.44, 9.77, 10.07], [6.35, 10.49, 3.11], [11.01, 9.3, 5.03], [7.78, 2.9, 8.86], [2.71, 10.66, 10.9], [4.24, 1.11, 9.96], [8.41, 7.17, 10.24], [0.53, 4.78, 0.26], [2.7, 6.18, 4.27], [7.12, 6.11, 0.83], [6.82, 5.1, 9.89], [1.41, 7.23, 11.17], [5.42, 3.72, 0.77], [6.45, 4.73, 7.32], [9.16, 0.75, 0.87], [4.24, 8.32, 5.01], [4.91, 11.07, 0.93], [1.9, 3.96, 7.23]], "Si": [[5.29, 0.19, 2.46], [1.6, 5.9, 0.73], [3.38, 7.11, 5.51], [9.5, 9.78, 4.85], [1.28, 6.8, 3.7], [10.43, 4.16, 0.66], [2.31, 2.54, 6.56], [3.83, 2.43, 9.08], [1.65, 7.25, 9.58], [5.71, 6.09, 6.93], [7.99, 5.71, 10.87], [3.74, 0.46, 0.06], [7.75, 7.47, 4.98], [6.61, 3.94, 8.76], [5.75, 3.27, 2.31], [10.1, 5.62, 5.34], [10.43, 10.92, 9.53], [9.2, 0.3, 7.09], [7.46, 9.37, 2.82], [1.43, 4.13, 8.81], [4.63, 7.98, 9.29]], "Zn": [[6.37, 10.34, 7.4], [0.57, 6.82, 7.08], [6.81, 7.93, 0.07], [1.05, 11.11, 6.94], [10.63, 2.38, 5.58], [3.78, 4.47, 4.55], [5.22, 5.57, 0.22], [9.96, 7.91, 9.59], [8.67, 4.17, 3.32], [9.63, 2.95, 8.72], [3.87, 10.19, 4.99], [3.08, 1.87, 3.36], [3.91, 10.74, 8.17], [8.65, 10.45, 0.34], [3.34, 3.46, 0.88]]}}, "density": {"method": "The volume that VASP's r²SCAN+rVV10 gave after the learned potential's quench.", "known_error": "It was 4% from the measured density (root mean square) in 45 oxide glasses and dense films.", "g_per_cm3": 2.97}, "thermal_conductivity": {"method": "Calculated by the harmonic theory of Allen and Feldman, in r²SCAN+rVV10 without spin, by our plane-wave PAW DFT code. That relaxed the cell's atoms again at its volume, to 0.003 eV/Å, and found its force constants by perturbation theory, at 500 eV and Γ. They were interpolated to 4×4×4 wavevectors, with the long-ranged forces of the Born charges. A mode's diffusivity sums its couplings to the others by the heat flux, and we gave that sum's delta function a Gaussian's standard deviation of 1.3 meV, which is four spacings of the lower half of the modes. The modes have Bose–Einstein statistics, and the structure is frozen at every temperature. Anharmonicity, the long free paths of sound waves, any electrons' heat and a film's interfaces are left out.", "known_error": "It usually reads low, and it failed its check on films. For about 55 bulk oxide glasses at room temperature, it gave a median 0.8 of the measured value, and 0.65 to 1.1 for eight in ten. About a quarter of those were measured as diffusivities, which we multiplied by our own heat capacities. For 19 oxide and nitride films the median was 0.8 too, but that range was 0.5 to 1.6, and it predicted the changes between one laboratory's films no better than assuming none. In–Zn and In–Ga–Zn oxides read 0.45 to 0.75, and no oxide of Hf or Zr could be checked. Other temperatures are nearly unchecked, and the cold values can be much lower still, as Si₃N₄'s was at 100 K.", "at_300_k_w_per_m_k": 0.649, "along_x_y_and_z_at_300_k_w_per_m_k": [0.818, 0.546, 0.583], "by_temperature_w_per_m_k": {"100 K": 0.379, "150 K": 0.487, "200 K": 0.56, "250 K": 0.611, "300 K": 0.649, "400 K": 0.701, "500 K": 0.734, "600 K": 0.756}}, "dielectric_response": {"method": "Perturbation theory in r²SCAN+rVV10 by our DFT code, on a shifted 2×2×2 mesh, with the ions' part from the harmonic modes at Γ. One soft mode can dominate that part in a cell.", "known_error": "These weren't themselves checked against measurements. In 356 oxide cells both constants were a median 2% above those of a method in VASP, whose static constant erred by about 25% against measured oxides. That one was 1.6 to 1.8 times too high for five of nine films with much La or Zr, and only 0.4 to 0.6 of the four highest measured constants, those of Nb₂O₅, SrTa₂O₆, LaLuO₃ and a bismuth borate.", "electronic_dielectric_constant": 2.47, "static_dielectric_constant": 6.18, "mean_born_charges_e": {"B": 2.03, "O": -1.66, "Si": 3.19, "Zn": 1.98}}, "notes_on_the_results": {"caution": ["In this cell, as last relaxed in r²SCAN+rVV10 by our DFT code, boron has only two neighbours within 2 Å at 1 of 4 sites. The learned potential's fast quench often leaves such atoms, which a real glass needn't have. In r²SCAN+rVV10, cells with them typically have a harmonic mode at 1,800 to 2,100 cm⁻¹, which cells without them lack."]}, "run_times": ["r²SCAN+rVV10 relaxation, perturbation theory with a field and Allen–Feldman sums in our DFT code (103 atoms): 514 s on 16 vCPUs (AMD EPYC)."]}